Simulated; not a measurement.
{"formula": "CaIrO3", "space_group": "P6_322", "property": "surface energy and work function", "of": {"face": "(1 0 -1 0)", "termination": "Ca, with 2 O at 0.24 Å beneath it as cut"}, "method": {"name": "r²SCAN on a slab", "program": "dft", "known_error": "In our r²SCAN tests on four faces of Fe and Ni, work functions were 0.25 to 1.0 eV too low, and Fe's mean surface energy matched measurement; other magnets' are untested."}, "notes": ["The slab was started in the crystal's magnetic order, and no other was tried at the face.", "The surface stress is rough: in our test on one face of a metal, it went from 0.8 to 1.9 N/m with the mesh and the thickness.", "The cut breaks 14.1 Ca–O (2.37 Å) bonds per nm², for the two new faces together.", "The slab is bare and stoichiometric. A learned potential (PET-OMat) chose its cut and starting positions, from which r²SCAN relaxed it. A reconstruction may have been missed, and no other thickness was tried.", "The values leave out spin–orbit coupling.", "The remaining notes are on the crystal's structure and ground state.", "Without a U, r²SCAN can turn an insulating oxide or halide with moments into a metal.", "r²SCAN can give a metal moments that are too large, or that the real one lacks, and can choose the wrong order."], "caution": "The crystal's structure or ground state is in some doubt; see the notes after the results.", "values": {"surface_energy_J_per_m2": 0.82, "work_function_eV": 3.34, "tensile_surface_stress_averaged_over_directions_N_per_m": 0.0, "outer_atoms_move_out_from_slab_middle_A": {"Ca": -0.24}}, "structure": {"cell": {"a": 5.49, "c": 5.179}, "sites": [["Ca", "2c", "1/3", "2/3", 0.25], ["Ir", "2b", 0, 0, 0.25], ["O", "6g", 0.7167, 0, 0]], "relaxed_in": "r²SCAN", "starting_structure": "a calculated one from the Alexandria database", "slab": {"atoms": 30, "thickness_A": 14.3, "surface_cell": {"a": 5.18, "b": 5.49, "gamma": 90.0}}}, "ground_state": {"method": "r²SCAN", "program": "dft", "energy_above_hull_meV_per_atom": 84, "magnetic_order": "ferromagnetic", "kind_of_order_is_decided_in_this_method": false}, "notes_on_the_results": {"notes": ["The remaining notes are on the crystal's structure and ground state.", "The crystal lies 84 meV per atom above another structure of this formula, a measured one (COD 9010357) in space group Cmcm.", "The magnetic order is undecided, since the lowest states are too close to rank with confidence.", "The Ir ions lie on a symmetry axis and, by a rough count from the net moment, may have their d level partly filled, and no run started from a Jahn–Teller distortion that alternates from ion to ion. So r²SCAN could have missed a gap that needs such a distortion, or an order of the orbitals or charges.", "The moments vanish in a run with spin–orbit coupling, so the magnetic order that is given may exist only without it."]}, "run_times": {"this_property": ["The learned potential PET-OMat, first guess at the structure, which DFT may not use (10 atoms): 9 s on 4 vCPUs (AMD EPYC).", "The learned potential PET-OMat, screening and relaxations of candidate slabs, 3 runs (at most 96 atoms): from 1.8 min (1 face) to 4.7 min (12 faces) on 16 vCPUs, summing to 9.9 min.", "r²SCAN relaxation in a fixed cell, 4 runs (spin-polarised, cell with vacuum): from 1.7 min (40 atoms, 28 k-points, 5 steps) to 8.9 min (40 atoms, 28 k-points, 24 steps) on 16 vCPUs (AMD EPYC), summing to 21 min.", "r²SCAN single point, 10 runs: from 45 s (20 atoms, 780 k-points) to 3.0 min (40 atoms, 60 k-points, spin-polarised, cell with vacuum) on 16 vCPUs (AMD EPYC), summing to 15 min.", "r²SCAN single point with band energies (40 atoms, 60 k-points, bands at 18 k-points, spin-polarised, cell with vacuum): 3.8 min on 16 vCPUs (AMD EPYC).", "Together these used 13 vCPU-hours.", "These runs were for 3 cuts of its faces together."]}}